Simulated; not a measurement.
{"title": "On NiCl₂(10-14) with one added NiCl₂ unit, one Ni atom takes 2 hfac in exchange for the surface's halide", "sort": "ligand exchange", "process": "A model of a step in thermal atomic layer etching. Materials and reagents are varied systematically, so this pair needn't be a known or workable etch.", "surface": "NiCl₂(10-14) with one added NiCl₂ unit. The reacting atom is the added Ni. As prepared it has 4 Cl as neighbours, of which 1 Cl is terminal. But the starting surface here is a rebuilt form that a search found, 0.07 eV below the prepared one in r²SCAN+rVV10, in which the Ni atom has moved 2.9 Å and has 4 Cl as neighbours.", "notation": "Each energy is that of its equation's right side less the left, so it's negative where energy is released. What isn't in square brackets is a gas. hfac is hexafluoroacetylacetonate.", "series": [{"series": "On chlorides, heavier halides and chlorinated surfaces, a metal atom takes 2 hfac in exchange for the surface's halide", "what_changes": "the surface", "here": "NiCl₂(10-14) with one added NiCl₂ unit"}, {"series": "On NiCl₂(10-14) with one added NiCl₂ unit, one Ni atom takes 2 of an anionic ligand in exchange for the surface's halide", "what_changes": "the ligand", "here": "hfac"}, {"series": "On NiCl₂(10-14) with one added NiCl₂ unit, one Ni atom takes one hfac after another", "what_changes": "their number", "here": 2}, {"series": "On chlorides, heavier halides and chlorinated surfaces, a metal atom takes as many hfac as its valence", "what_changes": "the surface", "here": "NiCl₂(10-14) with one added NiCl₂ unit"}], "method": {"slab": "The slab was cut from the crystal, at r²SCAN+rVV10's lattice, as a stoichiometric and nonpolar one whose ending the learned potential PET-MAD chose. Both its sides were relaxed in r²SCAN+rVV10 before its lowest atoms were held. One formula unit was then put on top, in the lowest place that the potential found, as a model of a rough surface. Its ions start in high spin, all parallel. The searches for lower electronic states keep that order, and no Hubbard U is used. For this record DFT relaxed all but the 18 held atoms of the slab's 75 (Ni₂₅Cl₅₀), in a periodic cell of 12.48 by 12.48 Å at 112° (1.44 nm²) that is 30 Å high.", "dft": "Plane-wave PAW DFT in our DFT code, with a cutoff of 570 eV (around which the plane waves fade out), the Γ point alone, Gaussian smearing of 0.02 eV and a dipole correction. Each gas is one molecule in a box, at the same cutoff. Structures were converged on r²SCAN+rVV10's own forces, to 0.03 eV/Å unless a doubt says otherwise, by our optimiser, in which a learned potential only chooses the next point. Each energy is then a single point with a search for lower electronic states, magnetic ones included. The values in HSE06-D3(BJ), rev-vdW-DF2, RPBE and ωB97M-V are such single points on r²SCAN+rVV10's structures, and not those methods' own minima or saddles. RPBE has no dispersion term, so can put a state that dispersion binds, as it does a large adsorbed molecule, far too high.", "search": "Each changed surface was searched with the potential PET-MAD-S 1.6, learned from r²SCAN without spin, with D3(BJ) added, in 144 to 480 relaxations from random starts, short hot dynamics, ligands placed anew and hops of anions. That potential was shown Mg in place of Ni, and Zn for the reacting atom. The lowest forms were then annealed and ranked again by a second learned potential, for further starts. Only forms in which every ligand is whole and bonded to the reacting atom, and no other metal atom has moved by over 1.6 Å, were counted. Those counts include a deeper search, from new starts and with more moves of anions, for the surface with 2 hfac on its Ni atom and 2 Cl fewer and the surface without its Ni atom and 2 Cl. The vacancy was also searched without the limit on moves, which gained 0.1 eV at most. More starts were then made from these states' forms and their relatives' (with other ligands, or more or fewer, on this slab or a like one), and most were first relaxed and ranked with a second learned potential. Such a start led DFT to the given form of [the starting surface]. This record's counts and times leave out that ranking, and the starts that weren't kept. Molecules' shapes and spins were searched with the learned potential OrbMol-v2. DFT relaxed the lowest one or few of each, and its own lowest is given. A lower form may exist.", "crystal": "The bulk crystal is NiCl₂ in the space group R-3m, relaxed in r²SCAN+rVV10, with a 7×7×7 mesh of k-points. It starts as a ferromagnet, and its largest moment in μB ends at 1.7 in HSE06-D3(BJ), 1.5 in RPBE, 1.4 in rev-vdW-DF2, 1.6 in r²SCAN+rVV10 and 1.7 in ωB97M-V."}, "known_errors": ["This sort missed our check against the temperatures at which chlorosilanes and TiCl₄ begin to etch fluoride powders, which tests only an order. Over 17 cases, the energy of an atom's whole removal from one flat face in r²SCAN+rVV10 put 28 of 38 like pairs (74%) in the measured order, where the mark was 75% and chance gives 50%. Those cases rest on seven slabs, and no other ligand or sort of surface was tested.", "A search with twice the effort and another seed led DFT to a form of one of the changed surfaces over 0.1 eV lower in 11 of 46 repeated cases (by up to 1.33 eV). Those repeats were made without any deeper search. On halides, slabs with 1.5 to 2.1 times the atoms changed 12 cases' energies by 0.076 eV on average (2.1% of their mean size), and by at most 0.22. VASP, on the same structures and where it found the same total moments, changed 26 cases' energies by 0.035 eV on average (1.3% of their mean size), and by at most 0.18. A finer k-mesh changed 24 cases' energies by 0.007 eV on average (0.2% of their mean size), and by at most 0.08.", "With two or more ligands on the atom, one search alone can miss a far lower form. ", "Molecules and crystals passed our check of the changes between like cases, against measured or tabulated enthalpies, which include the vibrations that these energies lack. r²SCAN+rVV10's mean errors, with their shares of the enthalpies' mean size, were 0.17 eV (5%) for 19 sublimations of halides, 0.10 eV (9%) for 13 gaseous dimers and adducts, 0.31 eV (33%) for 9 gas reactions that each exchange two to four F for Cl (half of it from InF₃ alone) and 0.33 eV (35%) for 4 reactions that form gaseous acetylacetonates. In the first two groups its values mostly lie above the enthalpies. On r²SCAN+rVV10's structures the four shares were 4, 8, 50 and 52% in HSE06-D3(BJ); 11, 10, 39 and 46% in rev-vdW-DF2; 43, 42, 41 and 53% in RPBE; 4, 5, 35 and 24% in ωB97M-V.", "Energies are electronic ones, extrapolated to no smearing, with no zero-point, thermal or entropy terms and no spin–orbit coupling. They hold for this slab and coverage, and the slab's size wasn't varied for this case.", "These are differences between minima. No barrier was calculated, nor any decomposition of the ligands, and each gas is the one written molecule, though some would condense or form larger ones."], "doubts": ["Some of these results are doubtful; see the notes after them."], "values": [{"quantity": "energy to take up the last ligand from its acid", "definition": "[the surface with 1 hfac on its Ni atom and 1 Cl fewer] + Hhfac → [the surface with 2 hfac on its Ni atom and 2 Cl fewer] + HCl", "eV": {"HSE06-D3(BJ)": -0.07, "rev-vdW-DF2": -0.06, "RPBE": 0.57, "ωB97M-V": -0.39}}, {"quantity": "energy for the atom to leave with its ligands", "definition": "[the surface with 2 hfac on its Ni atom and 2 Cl fewer] → [the surface without its Ni atom and 2 Cl] + Ni(hfac)₂", "eV": {"r²SCAN+rVV10": 1.64, "HSE06-D3(BJ)": 1.56, "rev-vdW-DF2": 0.51, "RPBE": -1.21, "ωB97M-V": 1.99}, "agreement": "The 4 methods with dispersion agree on the sign, and span 1.48 eV, or 90% of r²SCAN+rVV10's value. RPBE, without dispersion, has the opposite sign to r²SCAN+rVV10."}, {"quantity": "energy for the atom to leave as its plain halide", "definition": "[the starting surface] → [the surface without its Ni atom and 2 Cl] + NiCl₂", "eV": {"r²SCAN+rVV10": 1.54, "HSE06-D3(BJ)": 1.44, "rev-vdW-DF2": 1.03, "ωB97M-V": 1.49}}, {"quantity": "energy of the whole removal from this site", "definition": "[the starting surface] + 2 Hhfac → [the surface without its Ni atom and 2 Cl] + Ni(hfac)₂ + 2 HCl", "eV": {"r²SCAN+rVV10": 0.61, "HSE06-D3(BJ)": 0.96, "rev-vdW-DF2": -0.04, "ωB97M-V": 0.86}}, {"quantity": "energy of the whole removal from the bulk crystal", "definition": "[one Ni atom's share of the bulk crystal] + 2 Hhfac → Ni(hfac)₂ + 2 HCl", "eV": {"r²SCAN+rVV10": 1.68, "HSE06-D3(BJ)": 2.08, "rev-vdW-DF2": 0.96, "RPBE": 0.42, "ωB97M-V": 1.99}, "agreement": "The 4 methods with dispersion agree on the sign, and span 1.12 eV, or 67% of r²SCAN+rVV10's value. RPBE, without dispersion, has the same sign as r²SCAN+rVV10."}], "notes": ["For Ni(hfac)₂, a form whose total moment is 2 μB larger lies only 0.20 eV higher in r²SCAN+rVV10. The other methods didn't calculate it.", "In rev-vdW-DF2 a slab has next to no gap where r²SCAN+rVV10 gives it one, so those values are less sure.", "HSE06-D3(BJ)'s values are less sure, since the program warned of the surface with 1 hfac on its Ni atom and 1 Cl fewer (dispersion reference change).", "RPBE's values are less sure, since the program warned of the starting surface (lower energy magnetic state)."], "states": {"about": "All of these are r²SCAN+rVV10's, unless a key names another method. An atom's number is its place in the cell, and a bonded neighbour is any atom within about 1.3 times the sum of the covalent radii. Atoms' moments are Hirshfeld's. A slab's gap and edges are those of the whole thin slab at its k-points, surface states and underside included, so they aren't the material's own. Where a molecule has no bound empty level, its LUMO is a state of its box. The dipole is the whole cell's, and is positive where its positive end is on top. Numbers differ from state to state. Positions are those of the reacting atom, its ligands and their bonded neighbours, or of the atoms around a vacancy, with the vacuum along +z.", "each": [{"state": "the starting surface", "formula": "Ni₂₅Cl₅₀", "other_starts_relaxed_by_dft_lie_higher_by_eV": [0.07], "bonded_neighbours_Å": {"Ni73": "Cl74 2.17, Cl75 2.17, Cl66 2.31, Cl57 2.39"}, "bonds_that_tie_it_to_the_surface_Å": {"Ni73": [2.17, 2.17, 2.31, 2.39]}, "bader_charges_e": {"Ni73": 1.08}, "moments_muB": {"cell": 50.0, "Ni73": 1.66, "sizes on the other Ni": "1.59 to 1.62"}, "gap_eV": {"r²SCAN+rVV10": 1.29, "HSE06-D3(BJ)": 3.14}, "band_edges_from_the_vacuum_eV": {"r²SCAN+rVV10": {"highest_filled": -6.88, "lowest_empty": -5.59}, "HSE06-D3(BJ)": {"highest_filled": -7.68, "lowest_empty": -4.53}}, "dipole_e_Å": -0.1, "positions_Å": "Cl57 4.58 16.04 13.82; Cl66 2.78 13.38 14.08; Ni73 3.72 14.78 15.66; Cl74 5.49 13.60 16.13; Cl75 1.97 15.98 16.12"}, {"state": "the surface with 1 hfac on its Ni atom and 1 Cl fewer", "formula": "Ni₂₅C₅HO₂Cl₄₉F₆", "other_starts_relaxed_by_dft_lie_higher_by_eV": [0.02, 0.2, 0.39], "bonded_neighbours_Å": {"Ni73": "O87 1.91, O75 1.95, Cl74 2.19, Cl66 2.28"}, "bonds_that_tie_it_to_the_surface_Å": {"Ni73": [2.19, 2.28]}, "ligands'_bonds_to_metal_atoms_Å": ["hfac: O75–Ni73 1.95, O87–Ni73 1.91"], "rise_from_its_starting_place_Å": 0.24, "bader_charges_e": {"Ni73": 1.21, "O75": -1.19, "O87": -1.17, "sum over the ligands": -0.68}, "moments_muB": {"cell": 50.0, "Ni73": 1.66, "sizes on the other Ni": "1.59 to 1.62"}, "gap_eV": {"r²SCAN+rVV10": 1.47, "HSE06-D3(BJ)": 3.16}, "dipole_e_Å": 0.32}, {"state": "the surface with 2 hfac on its Ni atom and 2 Cl fewer", "formula": "Ni₂₅C₁₀H₂O₄Cl₄₈F₁₂", "other_starts_relaxed_by_dft_lie_higher_by_eV": [0.01, 0.01, 0.1], "bonded_neighbours_Å": {"Ni73": "O86 1.94, O88 1.97, O100 2.00, O74 2.03, Cl66 2.28"}, "bonds_that_tie_it_to_the_surface_Å": {"Ni73": [2.28]}, "ligands'_bonds_to_metal_atoms_Å": ["hfac: O74–Ni73 2.03, O86–Ni73 1.94", "hfac: O88–Ni73 1.97, O100–Ni73 2.00"], "rise_from_its_starting_place_Å": 0.21, "bader_charges_e": {"Ni73": 1.31, "O74": -1.2, "O86": -1.18, "O88": -1.15, "O100": -1.2, "sum over the ligands": -1.4}, "moments_muB": {"cell": 50.0, "Ni73": 1.66, "sizes on the other Ni": "1.59 to 1.62"}, "gap_eV": {"r²SCAN+rVV10": 1.75, "HSE06-D3(BJ)": 3.4}, "band_edges_from_the_vacuum_eV": {"r²SCAN+rVV10": {"highest_filled": -6.4, "lowest_empty": -4.65}, "HSE06-D3(BJ)": {"highest_filled": -7.22, "lowest_empty": -3.81}}, "dipole_e_Å": 0.28, "positions_Å": "Cl66 2.63 13.27 13.60; Ni73 2.77 13.24 15.88; O74 2.52 15.26 15.89; C75 2.68 15.94 16.96; C76 2.68 17.47 16.79; F77 1.44 17.88 16.45; F78 3.54 17.85 15.84; F79 3.02 18.11 17.92; C80 2.81 15.47 18.25; C81 2.71 14.12 18.59; C82 2.76 13.71 20.07; F83 2.93 14.75 20.89; F84 3.77 12.85 20.26; F85 1.62 13.09 20.41; O86 2.57 13.15 17.81; H87 2.94 16.18 19.05; O88 2.71 11.28 15.98; C89 3.62 10.68 16.58; C90 3.30 9.24 17.02; F91 4.29 8.39 16.72; F92 2.17 8.79 16.47; F93 3.15 9.22 18.36; C94 4.89 11.17 16.93; C95 5.38 12.39 16.49; C96 6.85 12.70 16.84; F97 7.69 12.00 16.03; F98 7.13 12.33 18.09; F99 7.12 13.99 16.70; O100 4.76 13.29 15.82; H101 5.55 10.53 17.50"}, {"state": "Hhfac", "formula": "C₅H₂O₂F₆", "bonded_neighbours_Å": {"H1": "O14 1.01"}, "bader_charges_e": {"H1": 0.65, "O14": -1.16}}, {"state": "HCl", "formula": "HCl", "bonded_neighbours_Å": {"H1": "Cl2 1.28"}, "bader_charges_e": {"H1": 0.29, "Cl2": -0.29}}, {"state": "the surface without its Ni atom and 2 Cl", "formula": "Ni₂₄Cl₄₈", "other_starts_relaxed_by_dft_lie_higher_by_eV": [0.0], "bonded_neighbours_Å": {"Cl57": "Ni16 2.41, Ni22 2.41, Ni23 2.41", "Cl65": "Ni22 2.30, Ni23 2.30", "Ni22": "Cl64 2.30, Cl65 2.30, Cl46 2.32, Cl55 2.41, Cl57 2.41", "Ni23": "Cl60 2.30, Cl65 2.30, Cl48 2.32, Cl72 2.41, Cl57 2.41", "Cl72": "Ni19 2.41, Ni23 2.41, Ni24 2.41", "Ni24": "Cl60 2.30, Cl61 2.30, Cl58 2.32, Cl72 2.41, Cl59 2.41", "Ni19": "Cl53 2.38, Cl50 2.39, Cl51 2.39, Cl58 2.39, Cl48 2.39, Cl72 2.41"}, "moments_muB": {"cell": 48.0, "sizes on the other Ni": "1.59 to 1.62"}, "gap_eV": {"r²SCAN+rVV10": 1.77, "HSE06-D3(BJ)": 3.66}, "dipole_e_Å": -0.01, "positions_Å": "Ni19 12.09 2.51 11.15; Ni22 6.80 3.92 13.48; Ni23 9.66 1.99 13.48; Ni24 12.52 0.06 13.48; Cl57 9.17 4.35 13.55; Cl65 7.41 1.73 13.86; Cl72 12.03 2.42 13.55"}, {"state": "Ni(hfac)₂", "formula": "NiC₁₀H₂O₄F₁₂", "other_starts_relaxed_by_dft_lie_higher_by_eV": [0.2], "bonded_neighbours_Å": {"Ni1": "O28 1.82, O16 1.82, O2 1.82, O14 1.82"}, "bader_charges_e": {"Ni1": 1.16, "O2": -1.12, "O14": -1.12, "O16": -1.12, "O28": -1.12}, "homo_lumo_gap_eV": {"r²SCAN+rVV10": 2.19, "HSE06-D3(BJ)": 3.93}, "positions_Å": "Ni1 9.00 10.50 11.01; O2 9.37 11.21 9.37; C3 10.00 10.62 8.44; C4 10.13 11.49 7.18; F5 10.80 10.86 6.21; F6 8.92 11.81 6.71; F7 10.78 12.62 7.47; C8 10.55 9.35 8.47; C9 10.41 8.58 9.62; C10 11.00 7.17 9.67; F11 11.61 6.84 8.53; F12 11.89 7.08 10.66; F13 10.03 6.27 9.90; O14 9.83 8.91 10.69; H15 11.07 8.96 7.62; O16 8.63 9.79 12.64; C17 8.00 10.37 13.57; C18 7.86 9.51 14.82; F19 7.20 8.38 14.54; F20 9.07 9.18 15.30; F21 7.19 10.14 15.80; C22 7.46 11.66 13.54; C23 7.59 12.42 12.39; C24 7.00 13.83 12.34; F25 6.39 14.16 13.48; F26 6.10 13.91 11.35; F27 7.96 14.73 12.10; O28 8.17 12.09 11.32; H29 6.93 12.04 14.40"}, {"state": "NiCl₂", "formula": "NiCl₂", "bonded_neighbours_Å": {"Ni1": "Cl3 2.04, Cl2 2.04"}, "bader_charges_e": {"Ni1": 0.99, "Cl3": -0.49}, "moments_muB": {"molecule": 2.0, "Ni1": 1.55, "Cl2": 0.22, "Cl3": 0.22}}]}, "notes_on_the_results": {"doubts": ["In the surface with 2 hfac on its Ni atom and 2 Cl fewer the ligands come within 2.8 Å of their periodic images, so its energy is that of a crowded layer.", "The relaxation of Ni(hfac)₂ ran out of steps, with a largest force of 0.06 eV/Å."]}, "run_times": ["r²SCAN+rVV10 relaxation in our DFT code, with the learned potential PET-MAD choosing the steps, 13 runs (72 to 101 atoms): 136 to 835 s each on 16 vCPUs (AMD EPYC, Intel Xeon, Intel Xeon 6975P-C).", "r²SCAN+rVV10 single point in our DFT code, with a search for lower electronic states, 13 runs (72 to 101 atoms): 109 to 646 s each on 16 vCPUs (AMD EPYC, AMD EPYC 9755, Intel Xeon).", "search for low forms with the learned potential PET-MAD and D3(BJ), 7 runs (72 to 101 atoms): 688 to 2,447 s each on 16 vCPUs (AMD EPYC, Intel Xeon).", "search for low forms with the learned potential PET-MAD and D3(BJ) (75 atoms): 799 s on 32 vCPUs (AMD EPYC).", "rev-vdW-DF2 single point in our DFT code, with a search for lower electronic states, 4 runs (72 to 101 atoms): 93 to 314 s each on 16 vCPUs (AMD EPYC, AMD EPYC 9755).", "RPBE single point in our DFT code, with a search for lower electronic states, 4 runs (72 to 101 atoms): 63 to 228 s each on 16 vCPUs (AMD EPYC, AMD EPYC 9755, Intel Xeon).", "HSE06-D3(BJ) single point in our DFT code, with a search for lower electronic states, 2 runs (75 to 101 atoms): 23 to 30 s each on one H100.", "ωB97M-V single point in our DFT code, with a search for lower electronic states, 3 runs (75 to 101 atoms): 65 to 95 s each on one H100.", "anneals by molecular dynamics, and relaxations with a learned potential, and not DFT, 4 runs (72 to 101 atoms): 84 to 134 s each on one shared H100.", "HSE06-D3(BJ) single point in our DFT code, with a search for lower electronic states (88 atoms): 2,442 s on 16 vCPUs (Intel Xeon).", "a run of our DFT code that needed more memory (88 atoms): 1,573 s on 16 vCPUs (Intel Xeon).", "search for a molecule's low forms with the learned potential OrbMol-v2, 4 runs (2 to 29 atoms): 9 to 1,118 s each on 8 vCPUs (AMD EPYC).", "r²SCAN+rVV10 relaxation of a molecule in our DFT code, with the learned potential OrbMol-v2 choosing the steps, 6 runs (2 to 29 atoms): 13 to 1,663 s each on 16 vCPUs (AMD EPYC).", "r²SCAN+rVV10 single point of a molecule in our DFT code, with a search for lower electronic states, 3 runs (15 to 29 atoms): 29 to 101 s each on 16 vCPUs (AMD EPYC).", "rev-vdW-DF2 single point of a molecule in our DFT code, with a search for lower electronic states, 2 runs (15 to 29 atoms): 20 to 55 s each on 16 vCPUs (AMD EPYC).", "RPBE single point of a molecule in our DFT code, with a search for lower electronic states, 2 runs (15 to 29 atoms): 13 to 34 s each on 16 vCPUs (AMD EPYC).", "HSE06-D3(BJ) single point of a molecule in our DFT code, with a search for lower electronic states, 3 runs (3 to 29 atoms): 13 to 39 s each on one H200.", "ωB97M-V single point of a molecule in our DFT code, with a search for lower electronic states, 3 runs (3 to 29 atoms): 22 to 61 s each on one H200.", "r²SCAN+rVV10 single point of a molecule in our DFT code, with a search for lower electronic states, 2 runs (2 to 3 atoms): 37 to 88 s each on 8 vCPUs (AMD EPYC).", "rev-vdW-DF2 single point of a molecule in our DFT code, with a search for lower electronic states, 2 runs (2 to 3 atoms): 21 to 54 s each on 8 vCPUs (AMD EPYC).", "RPBE single point of a molecule in our DFT code, with a search for lower electronic states, 2 runs (2 to 3 atoms): 9 to 25 s each on 8 vCPUs (AMD EPYC).", "HSE06-D3(BJ) single point of a molecule in our DFT code, with a search for lower electronic states (2 atoms): 17 s on 8 vCPUs (AMD EPYC).", "ωB97M-V single point of a molecule in our DFT code, with a search for lower electronic states (2 atoms): 60 s on 8 vCPUs (AMD EPYC).", "HSE06-D3(BJ) single point in our DFT code, with a search for lower electronic states (72 atoms): 20 s on one H200.", "ωB97M-V single point in our DFT code, with a search for lower electronic states (72 atoms): 67 s on one H200.", "r²SCAN+rVV10 single point of the bulk crystal in our DFT code, with a search for lower electronic states (3 atoms): 4 s on 16 vCPUs (AMD EPYC).", "rev-vdW-DF2 single point of the bulk crystal in our DFT code, with a search for lower electronic states (3 atoms): 5 s on 16 vCPUs (AMD EPYC).", "RPBE single point of the bulk crystal in our DFT code, with a search for lower electronic states (3 atoms): 4 s on 16 vCPUs (AMD EPYC).", "HSE06-D3(BJ) single point of the bulk crystal in our DFT code, with a search for lower electronic states (3 atoms): 46 s on 16 vCPUs (AMD EPYC).", "ωB97M-V single point of the bulk crystal in our DFT code, with a search for lower electronic states (3 atoms): 14 s on one H200."]}